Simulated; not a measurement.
{"formula": "LiEuIrH6", "space_group": "F-43m", "property": "effective masses", "method": {"name": "r²SCAN without spin–orbit coupling or phonons, as the bare bands' conductivity masses, averaged over each edge's carriers at 300 K", "program": "The DFT code and BoltzTraP2 26.3.1", "known_error": "Our tests don't cover masses that fail their checks, or that are from a gap under 0.1 eV."}, "notes": ["Carrier masses, by BoltzTraP2 on the DFT code's bands in r²SCAN without spin–orbit coupling, whose gap is 0.09 eV. They are averaged over the carriers in all of a band edge's valleys at 300 K, with one relaxation time. The figures in these notes are only a guide, and aren't given as values.", "Values are capped at 50 mₑ. A heavier mass is only rough, and the interpolation's noise can make it far too light.", "r²SCAN puts europium's filled 4f states too high, so the holes here may be theirs where a real crystal's aren't.", "The remaining notes are on the crystal's structure and ground state.", "r²SCAN can make the volume of a compound of divalent Eu 5% too small.", "r²SCAN puts europium's filled 4f states too high, so the real gap may be much wider than r²SCAN's.", "r²SCAN can choose the wrong magnetic order, or give one to a crystal that really has none."], "caution": "Some of these results are doubtful; see the notes after them.", "structure": {"cell": {"a": 7.211}, "sites": [["Li", "4a", 0, 0, 0], ["Eu", "4b", 0.5, 0.5, 0.5], ["Ir", "4c", 0.25, 0.25, 0.25], ["H", "24g", 0.018, 0.25, 0.25]], "relaxed_in": "r²SCAN", "starting_structure": "a calculated one, made by putting other elements into a structure from the Materials Project or the Crystallography Open Database and relaxing it with the learned potential PET-OMat"}, "values": {"electron_mass_mₑ": null, "hole_mass_mₑ": null}, "ground_state": {"method": "r²SCAN", "program": "dft", "energy_above_hull_meV_per_atom": 0, "magnetic_order": "ferromagnetic"}, "notes_on_the_results": {"notes": ["Electrons, whose edge lies at X: 0.65 mₑ in all directions. Their density-of-states mass, that of one band with both spins which would hold as many carriers as all their valleys do, is 0.85 mₑ. At the edge's own wavevector, the next band of its spin lies 2.55 eV higher. Among the states within 0.1 eV of the edge, that vertical distance falls to about 2.45 eV. The other spin's edge lies about 0.09 eV higher.", "Holes, whose edge lies at X: 110 mₑ in all directions. Their density-of-states mass, that of one band with both spins which would hold as many carriers as all their valleys do, is 77 mₑ. Two bands of one spin meet at the edge, to within 5 meV. The other spin's edge lies about 3.65 eV lower.", "With a gap under 0.1 eV the masses are unsure, since a slight error in the levels could close it, or change a light mass greatly."]}, "run_times": {"this_property": ["r²SCAN single point with band energies, 3 runs (9 atoms, 1,024 k-points, spin-polarised): from 14 s (bands at 29 k-points) to 21 s (bands at 71 k-points) on 4 vCPUs (Intel Xeon), summing to 55 s.", "r²SCAN single point with band energies, 2 runs (9 atoms, 1,024 k-points, bands at 320 k-points, spin-polarised): 21 to 25 s each on 16 vCPUs (Intel Xeon).", "BoltzTraP2, band interpolation and Boltzmann transport (9 atoms, 9 bands, 119 irreducible k-points): 10 s on 4 vCPUs (AMD EPYC).", "Together these used 17 vCPU-minutes."]}}